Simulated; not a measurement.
{"formula": "ScHfFeRu", "space_group": "P4mm", "property": "plasma frequency and Fermi velocity", "method": {"name": "r²SCAN", "program": "The DFT code and BoltzTraP2 26.3.1", "known_error": "In our tests on 28 metals, its plasma frequencies missed the measured ones by 13% in the median and were mostly too high, most of all in the magnets Fe and FeSn, at 1.7 and 2.6 times the measured."}, "notes": ["BoltzTraP2 interpolated the bands from 1323 irreducible k-points. The sums over the Fermi surface are at 300 K, without spin–orbit coupling. The plasma frequency is Drude's, unscreened. All electrons are taken to have one mean free path λ, which isn't calculated. Correlations that make electrons heavier are left out.", "These are the figures of the magnetic order that is given, and can change much with that order.", "The remaining notes are on the crystal's structure and ground state.", "r²SCAN puts the magnetic metals Cr, Fe and Co too low in energy beside many of their compounds, so one that has been made can seem unstable, most of all where that element is among its competing phases.", "r²SCAN can give a metal moments that are too large, or that the real one lacks, and can choose the wrong order."], "values": {"plasma_frequency_eV": 3.29, "rms_fermi_velocity_1e5_m_per_s": 2.96, "resistivity_times_mean_free_path_1e-16_ohm_m2": 14.9, "lowest_plasma_frequency_eV": 1.23, "highest_plasma_frequency_eV": 3.93, "resistivity_times_mean_free_path_along_best_axis_1e-16_ohm_m2": 10.5, "resistivity_times_mean_free_path_along_worst_axis_1e-16_ohm_m2": 91.3}, "structure": {"cell": {"a": 3.21, "c": 6.379}, "sites": [["Sc", "1a", 0, 0, 0], ["Hf", "1a", 0, 0, 0.4999], ["Fe", "1b", 0.5, 0.5, 0.2575], ["Ru", "1b", 0.5, 0.5, 0.7436]], "relaxed_in": "r²SCAN", "starting_structure": "a calculated one from the Alexandria database"}, "ground_state": {"method": "r²SCAN", "program": "dft", "energy_above_hull_meV_per_atom": 132, "magnetic_order": "antiferromagnetic"}, "notes_on_the_results": {"notes": ["The plasma frequency is 3.93 eV in the ab plane and 1.23 along c, with a root mean square of 3.29. On their own k-mesh, these sums have 0.78 states per eV and atom at the Fermi level.", "The resistivity times λ is 10.5 × 10⁻¹⁶ Ω m² in the ab plane and 91.3 along c, with a harmonic mean of 14.9."]}, "run_times": {"this_property": ["r²SCAN single point with band energies, 13 runs (16 atoms, 324 k-points, spin-polarised): from 54 s (bands at 49 k-points) to 3.7 min (bands at 289 k-points) on 16 vCPUs, summing to 28 min.", "BoltzTraP2, band interpolation and Boltzmann transport, 5 runs (16 atoms, 28 bands): from 5 s (49 irreducible k-points) to 20 s (1,323 irreducible k-points) on 4 vCPUs (AMD EPYC), summing to 55 s.", "Together these used 7.4 vCPU-hours."]}}